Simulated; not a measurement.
{"formula": "SrSnSi3O9", "space_group": "P-6c2", "property": "electric field gradients and quadrupole couplings", "method": {"name": "r²SCAN", "program": "dft", "known_error": "In our tests on 74 crystals, 83 quadrupole couplings of various elements lay typically 10% from the measured ones, and within 25% four times in five, though small ones can be far off."}, "notes": ["The gradients are for atoms at rest. Vzz is the tensor's principal value of largest size. A coupling is the size of eQVzz/h, for the isotope's tabulated quadrupole moment Q (Stone, IAEA, INDC(NDS)-0833, 2021). A site's number counts its element's sites in the structure's order.", "Spin–orbit coupling is left out, which can move the gradients at and beside Sn. In our tests it moved some heavy elements' by next to nothing, and Bi's in Bi₂Se₃ by over half.", "The remaining notes are on the crystal's structure and ground state.", "The gap in r²SCAN is typically 20 to 30% too narrow, by our tests."], "caution": "Some of these results are doubtful; see the notes after them.", "values": {"sites": {"Sr": {"Vzz_1e21_V_per_m2": 7.89, "asymmetry": 0.0, "isotope": "87Sr", "quadrupole_coupling_size_MHz": 58.2, "highest_NQR_line_MHz": 9.7}, "Sn": {"Vzz_1e21_V_per_m2": -0.2, "asymmetry": 0.0}, "Si": {"Vzz_1e21_V_per_m2": 2.5, "asymmetry": 0.63}, "O1": {"Vzz_1e21_V_per_m2": 8.01, "asymmetry": 0.37, "Vzz_axis": "at right angles to c", "isotope": "17O", "quadrupole_coupling_size_MHz": 4.96, "highest_NQR_line_MHz": 1.45}, "O2": {"Vzz_1e21_V_per_m2": 7.05, "asymmetry": 0.81, "Vzz_axis": "at 26° to its shortest bond (to Si)", "isotope": "17O", "quadrupole_coupling_size_MHz": 4.36, "highest_NQR_line_MHz": 1.19}}}, "structure": {"cell": {"a": 6.614, "c": 9.902}, "sites": [["Sr", "2a", 0, 0, 0], ["Sn", "2c", "1/3", "2/3", 0], ["Si", "6k", 0.4379, 0.0497, 0.25], ["O", "6k", 0.4157, 0.2852, 0.25], ["O", "12l", 0.0873, 0.3969, 0.1135]], "relaxed_in": "r²SCAN", "starting_structure": "a guess, made by putting other elements into another crystal's structure, and relaxing or resizing it with learned potentials"}, "ground_state": {"method": "r²SCAN", "program": "dft", "energy_above_hull_meV_per_atom": 0, "magnetic_order": "none"}, "notes_on_the_results": {"notes": ["By Löwdin's projections, O1's p orbital along the axis of Vzz holds 1.59 electrons, and the two across it 1.80 each on average; O2's p orbital along the axis of Vzz holds 1.59 electrons, and the two across it 1.78 each on average. These counts move charge from anions to cations, so they compare only between sites with like neighbours, and to about 0.03 electron. In our tests such counts followed large changes of a gradient, but not always those of about 10%.", "Where the asymmetry is near 1, Vzz's sign and axis say little."]}, "run_times": {"this_property": ["r²SCAN single point with electric field gradients (28 atoms, 144 k-points): 29 s on 4 vCPUs (AMD EPYC).", "r²SCAN single point (28 atoms, 144 k-points): 45 s on 4 vCPUs (AMD EPYC).", "Together these used 4.9 vCPU-minutes."]}}